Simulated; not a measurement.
{"formula": "Ca2MgIn6", "space_group": "P-3m1", "property": "electric field gradients and quadrupole couplings", "method": {"name": "r²SCAN", "program": "dft", "known_error": "In our tests on 74 crystals, 83 quadrupole couplings of various elements lay typically 10% from the measured ones, and within 25% four times in five, though small ones can be far off."}, "notes": ["The gradients are for atoms at rest. Vzz is the tensor's principal value of largest size. A coupling is the size of eQVzz/h, for the isotope's tabulated quadrupole moment Q (Stone, IAEA, INDC(NDS)-0833, 2021).", "Spin–orbit coupling is left out, which can move the gradients at and beside In. In our tests it moved some heavy elements' by next to nothing, and Bi's in Bi₂Se₃ by over half."], "caution": "Some of these results are doubtful; see the notes after them.", "structure": {"cell": {"a": 6.496, "c": 6.505}, "sites": [["Ca", "2d", "1/3", "2/3", 0.1398], ["Mg", "1a", 0, 0, 0], ["In", "6i", 0.1774, 0.8226, 0.6732]], "relaxed_in": "r²SCAN", "starting_structure": "a calculated one from the Alexandria database"}, "values": {"sites": {"Ca": {"Vzz_1e21_V_per_m2": 0.81, "asymmetry": 0.0, "isotope": "43Ca", "quadrupole_coupling_size_MHz": 0.799, "highest_NQR_line_MHz": 0.171}, "Mg": {"Vzz_1e21_V_per_m2": -0.6, "asymmetry": 0.0, "isotope": "25Mg", "quadrupole_coupling_size_MHz": 2.87, "highest_NQR_line_MHz": 0.86}, "In": {"Vzz_1e21_V_per_m2": -5.7, "asymmetry": 0.81, "Vzz_axis": "along c", "isotope": "115In", "quadrupole_coupling_size_MHz": 106, "highest_NQR_line_MHz": 16.8}}}, "ground_state": {"method": "r²SCAN", "program": "dft", "energy_above_hull_meV_per_atom": 59, "magnetic_order": "none"}, "notes_on_the_results": {"notes": ["At In, a coarser mesh of k-points changes the gradient by 5%.", "By Löwdin's projections, In's p orbital along the axis of Vzz holds 0.84 electrons, and the two across it 0.70 each on average. These counts move charge from anions to cations, so they compare only between sites with like neighbours, and to about 0.03 electron. In our tests an imbalance of under 0.2 electron followed the gradient poorly.", "At Ca and Mg, a coarser mesh of k-points may change the gradient by up to a quarter, or by 0.04 × 10²¹ V/m² where it is small.", "Where the asymmetry is near 1, Vzz's sign and axis say little."]}, "run_times": {"this_property": ["r²SCAN single point with electric field gradients, 2 runs (9 atoms): 11 s (10×10×10 k-mesh) and 17 s (13×13×13 k-mesh) on 16 vCPUs (AMD EPYC).", "r²SCAN single point (9 atoms, 486 k-points): 32 s on 4 vCPUs (AMD EPYC).", "Together these used 9.6 vCPU-minutes."]}}